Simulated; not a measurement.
{"step": "a step that breaks Ga141–F267, Ga148–O268 and Ga149–O152 and forms Ga136–O153, Ga141–O268 and Ga149–F267, which the search gave in place of Ga–F + H₂O → Ga–OH + HF", "site": "a dangling bond on Ga, backed by three N", "place": "0.7 Å into the GaN from interface 1, the Ga face, (0001), of GaN under SiO₂", "stack": "SiO₂ on the polar faces of GaN", "model": "The clean cell has 266 atoms and is 11.5 × 11.5 Å in the plane. It repeats 12 Å of GaN and 13 Å of amorphous SiO₂, with no vacuum. In the plane the GaN has r²SCAN's lattice constant (a = 3.184 Å). The film is one small, fully bonded network of about 2.3 g/cm³, which stands in for the glass. Interface 1 has 12 Ga–O bonds to the film. Interface 2 has seven N–Si and four N–Ga bonds to the film, with four Ga atoms in the film beside it. Both faces' bonding was chosen by counting electrons, to fill every bond and to offset the crystal's polarisation. The cell has one threefold Ga atom and three threefold O atoms. The cell is one of 48 networks that were annealed by switching bonds under a model of springs, with six H atoms on chosen sorts of site. The learned potential PET-MAD relaxed the lowest, and r²SCAN chose among eight for a low energy, a clean gap, a small field in the channel and a usual density. The cell was aged until 47 anneals and pushes with PET-MAD proposed nothing that r²SCAN put 0.01 eV lower. r²SCAN then relaxed its atoms and its period. A real interface has many local structures, and this is only one.", "method": "Plane-wave PAW DFT in our DFT code, with waves that fade out about a cutoff of 510 eV and end at 561, the one k-point (¼, ¼, ¼) and 0.01 eV of Gaussian smearing. A model of springs sketched routes for this step, with its possible partners and the sides from which they meet. PET-MAD and another learned potential followed those, and proposed 7 routes. The meta-GGA r²SCAN took a single point at each one's top, and relaxed the ends of each, with all atoms free in a fixed lattice. It ran a climbing-image nudged elastic band of five inner images on 2 of them, and the one with about the lowest top is given, with a preference for the named bonds and for low ends. That path dipped under an end, so it was run again from the dip. The screened hybrid HSE06 then relaxed that route's ends and band again. The values in the double range-separated hybrid HISS are single points on HSE06's structures. The values in r²SCAN+rVV10 and the GGA RPBE are single points on r²SCAN's structures. The periodic images of each stage's fitted dipole are removed by this study's own model of layered dielectrics. Every functional's start, top and end were solved with a search for lower electronic states. This is one step at one site of one model, and another mechanism can be lower. The energies have no vibrations, tunnelling or temperature.", "known_errors": "Against 10 measured activation energies of H₂'s reaction with dangling bonds and of the H's loss, with zero-point terms, HSE06 was 0.35 eV off on average (16% of their size). That missed our marks, but beat predicting no change between like cases. The others' mean misses were: HISS 0.36 eV (17%), r²SCAN 0.39 eV (18%). At the Si and Ge of a channel, its barriers counted from H₂ in the gas were on average 0.33 eV too low (21%), and its energies to free an H atom 0.48 eV too high (18%). Some of the measured barriers count from H₂ dissolved in the oxide, which could move that first error by 0.1 eV (6%) either way. Those are all in Si, SiGe, SiC or SiO₂, and no other material's, passivant's or step's energy was checked. In 162 cases drawn at random, a wider search from another seed found a top over 0.1 eV lower in r²SCAN for 11, by up to 1.05 eV (65% of its barrier). In 124 cases, VASP's r²SCAN barrier on the same structures differed by 0.01 eV on average (0.9%). A site alone was relaxed once from the clean stack's structure, with no search for lower forms. ", "notes": ["The path was begun for the named step, so a more direct one between these ends can be much lower.", "In HSE06 and r²SCAN the step between the relaxed ends differs from its name, as O268–H270 is bonded at both ends and F267–H270 is parted at both ends."], "conventions": "The reaction energy is the end's less the start's. Each is this route's own local minimum, with the reactants or the products side by side, and their lowest form can lie well under it. Atoms keep their numbers in the clean stack, but for added ones and the site's own H, which follow those, and z runs across the layers. Each near atom is given in one periodic image, so a bond may cross the cell's edge. An IAO charge is an atom's charge in our DFT code's intrinsic atomic orbitals.", "bonds_in_HSE06": {"broken": ["Ga141–F267", "Ga148–O268", "Ga149–O152"], "formed": ["Ga136–O153", "Ga141–O268", "Ga149–F267"]}, "barrier_eV": {"HSE06": 0.23, "HISS": 0.27, "r²SCAN": 0.2, "r²SCAN+rVV10": 0.18, "RPBE": 0.26}, "reverse_barrier_eV": {"HSE06": 1.7, "HISS": 1.76, "r²SCAN": 1.66, "r²SCAN+rVV10": 1.63, "RPBE": 1.79}, "reaction_energy_eV": {"HSE06": -1.47, "HISS": -1.5, "r²SCAN": -1.46, "r²SCAN+rVV10": -1.45, "RPBE": -1.53}, "eV over the neutral passivated site alone and H₂O in the gas": {"start": {"HSE06": 0.05, "HISS": -0.09, "r²SCAN": -0.18, "r²SCAN+rVV10": -0.4, "RPBE": 0.71}, "top": {"HSE06": 0.28, "HISS": 0.18, "r²SCAN": 0.02, "r²SCAN+rVV10": -0.22, "RPBE": 0.97}, "end": {"HSE06": -1.42, "HISS": -1.59, "r²SCAN": -1.64, "r²SCAN+rVV10": -1.86, "RPBE": -0.82}}, "agreement_of_the_functionals": {"spread_of_the_barrier": "0.09 eV, or 39% of HSE06's barrier", "all_give_the_reaction_energy_one_sign": true}, "paths": {"HSE06": {"distance_along_it_angstrom": [0.0, 1.17, 2.6, 4.43, 6.19, 7.52, 9.07], "uncorrected_energy_eV": [0.0, 0.03, 0.23, -0.58, -1.31, -1.36, -1.47], "lengths_angstrom": {"Ga136–O153": [2.84, 2.18, 2.11, 2.08, 2.1, 2.15, 2.18], "Ga141–F267": [1.8, 1.8, 1.86, 2.53, 3.37, 3.34, 3.53], "Ga141–O268": [3.28, 3.16, 2.71, 1.94, 1.89, 1.91, 1.9], "Ga148–O268": [1.96, 1.98, 2.14, 2.84, 3.25, 3.41, 3.36], "Ga149–O152": [1.92, 1.91, 1.95, 2.36, 3.09, 3.32, 3.28], "Ga149–F267": [3.28, 3.2, 2.58, 1.88, 1.77, 1.79, 1.78], "F267–H270": [1.6, 1.57, 1.77, 2.17, 2.4, 1.64, 2.07]}}, "r²SCAN": {"distance_along_it_angstrom": [0.0, 1.22, 2.59, 4.34, 6.05, 7.5, 9.08], "uncorrected_energy_eV": [0.0, 0.03, 0.2, -0.51, -1.2, -1.33, -1.46], "lengths_angstrom": {"Ga136–O153": [2.81, 2.18, 2.11, 2.08, 2.1, 2.16, 2.18], "Ga141–F267": [1.8, 1.8, 1.86, 2.43, 3.25, 3.36, 3.51], "Ga141–O268": [3.29, 3.17, 2.72, 1.96, 1.89, 1.91, 1.91], "Ga148–O268": [1.97, 1.99, 2.12, 2.8, 3.24, 3.42, 3.37], "Ga149–O152": [1.92, 1.91, 1.94, 2.25, 3.02, 3.31, 3.29], "Ga149–F267": [3.29, 3.19, 2.58, 1.91, 1.78, 1.79, 1.78], "F267–H270": [1.63, 1.6, 1.81, 2.13, 2.36, 1.71, 2.03]}}}, "rates": {"about": "Estimates as (kT/h) exp(−barrier/kT), with any zero-point term above, and with no entropy or tunnelling. They are for atoms that already lie as at that end, so the supply of a reactant isn't in them. A barrier under 0.15 eV has none, nor has a path with no top between its ends, or an end that is held or that lies over a dip. The isotope ratio is from the harmonic partition functions of the modes above. An error of 0.1 eV is a factor of 18 at 125 °C, and of 6 at 400 °C.", "forward at 125 °C": {"log10_per_second": {"HSE06": 10.0, "HISS": 9.5, "r²SCAN": 10.4, "r²SCAN+rVV10": 10.6, "RPBE": 9.6}, "spread_in_decades": 1.1}, "forward at 400 °C": {"log10_per_second": {"HSE06": 11.4, "HISS": 11.1, "r²SCAN": 11.6, "r²SCAN+rVV10": 11.8, "RPBE": 11.2}, "spread_in_decades": 0.7}, "reverse at 125 °C": {"log10_per_second": {"HSE06": -8.6, "HISS": -9.4, "r²SCAN": -8.1, "r²SCAN+rVV10": -7.7, "RPBE": -9.7}, "spread_in_decades": 2.0}, "reverse at 400 °C": {"log10_per_second": {"HSE06": 0.4, "HISS": 0.0, "r²SCAN": 0.7, "r²SCAN+rVV10": 0.9, "RPBE": -0.3}, "spread_in_decades": 1.2}}, "electrons_in_HSE06": {"gap of GaN, eV": 3.21, "start": {"iao_charges": {"F267": -0.52, "O268": -0.63, "H269": 0.37, "H270": 0.42, "Ga141": 0.99}}, "top": {"iao_charges": {"F267": -0.52, "O268": -0.66, "H269": 0.39, "H270": 0.42, "Ga141": 0.99}}, "end": {"iao_charges": {"F267": -0.54, "O268": -0.64, "H269": 0.4, "H270": 0.41, "Ga141": 0.94}}}, "ends_in_HSE06": {"start": [{"atom": "F267", "bonds_angstrom": {"Ga141": 1.795}}, {"atom": "O268", "bonds_angstrom": {"H269": 0.977, "H270": 0.99, "Ga148": 1.964}, "bond_angles_degrees": [104.4, 106.0, 117.7]}, {"atom": "H269", "bonds_angstrom": {"O268": 0.977}}, {"atom": "H270", "bonds_angstrom": {"O268": 0.99}}, {"atom": "Ga141", "bonds_angstrom": {"F267": 1.795, "N125": 1.909, "N123": 1.909, "N126": 1.927}, "bond_angles_degrees": [100.3, 110.3, 110.4, 111.5, 111.5, 112.3]}], "end": [{"atom": "F267", "bonds_angstrom": {"Ga149": 1.776}}, {"atom": "O268", "bonds_angstrom": {"H270": 0.976, "H269": 1.028, "Ga141": 1.903}, "bond_angles_degrees": [106.2, 107.9, 108.6]}, {"atom": "H269", "bonds_angstrom": {"O268": 1.028}}, {"atom": "H270", "bonds_angstrom": {"O268": 0.976}}, {"atom": "Ga141", "bonds_angstrom": {"N125": 1.902, "O268": 1.903, "N123": 1.924, "N126": 1.932}, "bond_angles_degrees": [96.3, 110.7, 111.3, 111.7, 112.6, 113.5]}]}, "near_atoms_in_HSE06_angstrom": {"start": {"H270": [0.17, -0.48, -0.05], "O268": [-0.09, -1.4, -0.33], "H269": [0.75, -1.89, -0.33], "F267": [0.87, 0.91, -0.41], "O152": [-1.84, 0.25, -0.67], "Ga148": [-1.03, -1.19, -2.04], "Ga141": [1.18, 1.01, -2.17], "O259": [2.0, -0.59, 1.61], "Si201": [-2.75, -0.35, 0.54], "O242": [-2.18, -1.66, 1.31], "N123": [-0.53, 0.49, -2.85], "H156": [2.17, -2.22, -0.58], "O226": [0.15, -2.52, 2.09], "Ga149": [-1.9, 1.6, -2.04], "O260": [-2.76, 0.87, 1.6], "O219": [2.38, 2.07, 1.34], "Si197": [3.1, 0.63, 1.43], "Ga138": [2.07, -2.05, -2.13], "Si198": [1.68, -2.04, 2.26], "N125": [2.53, -0.24, -2.68], "N122": [0.27, -2.57, -2.72], "Si178": [1.55, 3.45, 1.24], "O154": [0.72, 3.7, -0.11], "N126": [1.66, 2.8, -2.68], "Ga142": [0.34, 4.02, -1.83], "O266": [2.65, -3.15, 1.56], "N135": [-1.42, 3.46, -2.52], "N133": [-3.73, 1.26, -2.59], "Ga108": [-0.58, 0.49, -4.73], "Ga136": [-0.17, -4.36, -2.32], "Ga110": [2.52, -0.25, -4.62], "Ga111": [1.62, 2.79, -4.64], "O153": [-1.96, 5.49, -0.4]}, "top, those over 0.1 Å from the start": {"H270": [0.0, 0.0, 0.0], "O268": [0.22, -0.86, -0.39], "H269": [1.03, -1.19, 0.02], "F267": [0.23, 1.64, -0.62], "O152": [-1.93, 0.12, -0.76], "Ga141": [1.06, 1.02, -2.16], "Si201": [-2.8, -0.43, 0.5], "O242": [-2.11, -1.72, 1.2], "H156": [2.18, -2.29, -0.5], "O226": [0.21, -2.49, 2.01], "O219": [2.3, 1.98, 1.14], "Ga138": [1.97, -2.09, -2.02], "N125": [2.43, -0.25, -2.59], "N122": [0.16, -2.64, -2.58], "Si178": [1.69, 3.49, 1.2], "O154": [1.02, 4.07, -0.14], "O266": [2.73, -3.19, 1.64], "Ga136": [-0.32, -4.47, -2.08], "O153": [-1.67, 5.82, -0.59]}, "end, those over 0.1 Å from the start": {"H270": [0.25, 1.77, -0.02], "O268": [0.66, 0.93, -0.29], "H269": [-0.06, 0.21, -0.17], "F267": [-1.77, 2.11, -0.37], "O152": [-1.11, -0.79, -0.33], "Ga148": [-1.14, -1.24, -2.12], "Ga141": [1.08, 1.02, -2.15], "Si201": [-2.43, -0.72, 0.62], "O242": [-2.35, -2.04, 1.52], "N123": [-0.67, 0.54, -2.78], "H156": [1.92, -2.06, -0.44], "Ga149": [-1.96, 1.83, -2.11], "O260": [-2.37, 0.53, 1.66], "O219": [2.51, 2.08, 1.28], "Ga138": [1.94, -2.02, -1.97], "N125": [2.44, -0.22, -2.62], "N122": [0.16, -2.59, -2.61], "Si178": [1.69, 3.47, 1.23], "O154": [0.81, 3.63, -0.11], "O266": [2.73, -3.08, 1.54], "N135": [-1.42, 3.62, -2.67], "Ga136": [-0.31, -4.42, -2.09], "O153": [-1.67, 5.74, -0.62]}}, "other_routes_in_r²SCAN": ["Its top lies 0.00 eV over the given one's, and in it O260–H270 also forms and F267–H270 doesn't change as named."], "run_times": ["r²SCAN relaxation in our DFT code (266 atoms): 59 s on 16 vCPUs (AMD EPYC).", "r²SCAN single point with a search for lower states in our DFT code, 5 runs (266 to 269 atoms): 152 to 586 s each on 16 vCPUs (AMD EPYC, Intel Xeon).", "sketches of the reaction's routes from a model of springs: 7 s on 2 vCPUs (AMD EPYC).", "searches for saddles and their ends with a learned potential, and not DFT (269 atoms): 97 s on one shared H100.", "r²SCAN single point in our DFT code, 7 runs (269 atoms): 70 to 148 s each on 16 vCPUs (Intel Xeon, Intel Xeon 6975P-C).", "r²SCAN relaxation of a reaction's end in our DFT code, 17 runs (266 to 269 atoms): 76 to 367 s each on 16 vCPUs (AMD EPYC, AMD EPYC 9755, Intel Xeon, Intel Xeon 6975P-C).", "search of the reaction's routes with the learned potential PET-MAD (269 atoms): 1,089 s on 16 vCPUs (AMD EPYC).", "r²SCAN elastic band in our DFT code, 3 runs (269 atoms): 1,199 to 1,483 s each on 16 vCPUs (AMD EPYC, Intel Xeon).", "HSE06 relaxation in our DFT code (266 atoms): 371 s on 16 vCPUs (AMD EPYC).", "HSE06 single point with a search for lower states in our DFT code (266 atoms): 41 s on one H200.", "HSE06 relaxation of a reaction's end in our DFT code, 3 runs (266 to 269 atoms): 450 to 537 s each on 16 vCPUs (AMD EPYC, AMD EPYC 9755).", "HSE06 elastic band in our DFT code (269 atoms): 2,679 s on 32 vCPUs (AMD EPYC).", "HSE06 single point with a search for lower states in our DFT code, 4 runs (266 to 269 atoms): 780 to 2,188 s each on 32 vCPUs (AMD EPYC, Intel Xeon).", "HISS single point with a search for lower states in our DFT code, 4 runs (266 to 269 atoms): 1,473 to 2,544 s each on 32 vCPUs (AMD EPYC 9755, Intel Xeon).", "HISS single point with a search for lower states in our DFT code (266 atoms): 93 s on one H200.", "RPBE single point with a search for lower states in our DFT code, 5 runs (266 to 269 atoms): 104 to 168 s each on 16 vCPUs (AMD EPYC, AMD EPYC 9755, Intel Xeon 6975P-C).", "r²SCAN+rVV10 single point with a search for lower states in our DFT code, 5 runs (266 to 269 atoms): 190 to 315 s each on 16 vCPUs (AMD EPYC, AMD EPYC 9755, Intel Xeon, Intel Xeon 6975P-C)."]}